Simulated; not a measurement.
{"formula": "Cu8Si", "space_group": "I4/mmm", "property": "phonon-limited electrical resistivity", "method": {"name": "Harmonic phonons and their coupling to the electrons by linear response in r²SCAN, without spin–orbit coupling, and then the Boltzmann equation, whose result our own script scales to the converged plasma energy", "program": "dft", "known_error": "In our tests it gave 0.35 to 1.6 times the measured resistivities of 37 compounds, and typically 0.85 times."}, "notes": ["The mesh of phonons stands for a supercell 15 Å wide. The electrons' smearing of 0.4 eV, with which the phonons were calculated, can hide a weak charge-density wave. For the sums over the Fermi surface, the phonons and their coupling were interpolated onto a much denser mesh.", "The resistivity that is given without an axis is the inverse of the conductivity's mean over directions, the mean free path is a mean too, and the plasma energy a root mean square.", "In our tests on 20 superconductors, λ in r²SCAN was typically 1.5 times the value inferred from experiment."], "caution": "Some of these results are doubtful; see the notes after them.", "structure": {"cell": {"a": 7.544, "c": 3.642}, "sites": [["Cu", "8h", 0.335, 0.335, 0], ["Cu", "8i", 0.3321, 0, 0], ["Si", "2a", 0, 0, 0]], "relaxed_in": "r²SCAN", "starting_structure": "a calculated one from the Alexandria database"}, "values": {"resistivity_300K_microohm_cm": 4.9, "resistivity_by_axis_300K_microohm_cm": {"a": 5.4, "c": 4.2}, "resistivity_rise_300K_percent_per_K": 0.37, "resistivity_77K_microohm_cm": 0.72, "resistivity_of_8nm_wire_along_best_of_three_axes_300K_microohm_cm": 12, "current_weighted_mean_free_path_300K_nm": 18, "drude_lifetime_300K_fs": 18, "electronic_thermal_conductivity_by_wiedemann_franz_300K_W_per_m_K": 150, "plasma_energy_eV": 7.5, "plasma_energy_by_axis_eV": {"a": 7.3, "c": 7.9}, "root_mean_square_fermi_speed_1e6_m_per_s": 0.94, "states_of_both_spins_at_fermi_level_per_eV_per_atom": 0.28, "electron_phonon_coupling_lambda": 0.24, "transport_electron_phonon_coupling": 0.25, "phonon_energy_below_which_half_of_the_transport_coupling_lies_meV": 18, "phonon_energy_below_which_half_of_the_resistivity_at_77K_lies_meV": 15}, "ground_state": {"method": "r²SCAN", "program": "dft", "energy_above_hull_meV_per_atom": 16, "magnetic_order": "none"}, "notes_on_the_results": {"notes": ["In μΩ cm, the resistivity is 1207 times the transport coupling, λ_tr, over the square of the plasma energy in eV, times 0.95 for how fully 300 K excites the phonons, and times 0.96 for the rest: the current favours the states that scatter least, and the bands change within kT of the Fermi level. The rise with temperature and the value at 77 K are by Ziman's formula, which at 77 K lay 10 to 80% above the full Boltzmann equation in our tests.", "The wire is a square one along c, the best of three directions at right angles, whose walls scatter every electron diffusely. Wires in other directions may differ: in our two tests on cubic metals, they gave up to 7% more in NiAl, and about twice as much in ReO₃.", "The mean free path isn't scaled to the converged plasma energy, and its convergence with the mesh for the Fermi surface wasn't checked. With an eighth of the points on the mesh for the Fermi surface, the resistivity comes out 2% lower, and the wire's differs by under 1%. The full mesh's density of states is within 3% of the converged one. The phonons' own mesh wasn't refined."]}, "run_times": {"this_property": ["r²SCAN single point, 2 runs (9 atoms): 3 s (81 k-points) and 15 s (1,029 k-points) on 4 vCPUs.", "r²SCAN relaxation (9 atoms, 360 k-points, 5 steps): 11 s on 4 vCPUs (Intel Xeon 6975P-C).", "r²SCAN DFPT electron–phonon coupling with its ground state, Boltzmann resistivity and Eliashberg equations (9 atoms, 192 k-points, 24-point q-mesh, 5,184-point fine k- and q-mesh): 18 min on 60 vCPUs (AMD EPYC).", "Together these used 18 vCPU-hours."]}}